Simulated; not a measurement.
{"formula": "CsNbB2O6", "space_group": "Pmn2_1", "property": "doping limits", "method": {"name": "r²SCAN supercells of the charged native defects, at one k-point, corrected for their size, and set against HSE06's band edges", "program": "VASP 6.6.1, with our DFT code for the band edges and the permittivity, and pydefect 0.10.1 for the correction", "known_error": "Where two crystals' limits differed by 0.75 eV or more, the one with the lower value had reached the higher measured carrier density in 26 of 26 p-type pairs, mostly against three oxides, and 36 of 47 n-type ones, and in wide gaps the limits can be too hopeful by 0.7 eV or more."}, "notes": ["The limits are from vacancies of Cs, Nb, B and O; the vacancy of a whole B₂O₅ ion; interstitial Cs, Nb, B and O; the antisites O on Cs, O on Nb, O on B, Cs on O, Nb on O, Nb on Cs, Nb on B, B on O and B on Nb. Of the sites of O, only three were calculated. Net charges are in brackets, with any spin. With its electrons paired, each is taken at its usual charges, or, if it has none, at growing charges of both signs, up to one that is too great for it, and beyond 4 only as far as its ions' full charges lead. Unpaired electrons are tried where one of those states has a level for them. A listed state needn't be the defect's stable one anywhere in the gap, and at a high charge may include carriers that the host traps beside it. No molecular ion was calculated as an interstitial. The supercell has 80 atoms, and its images lie 11.0 Å apart. There, at one mean-value k-point, away from Γ, VASP relaxed 140 defect structures with PBEsol, and then, with r²SCAN, each defect's best at each charge that it held. A relaxation stops, often at its first step in the second functional, once it is predicted to gain under 4 meV more in the first or 8 meV in the second, and that gain is counted. One that runs out of steps may have up to 50 meV left. The size correction (after Kumagai and Oba) uses a static permittivity of 8.4 to 10.6 by axis.", "A limit is the Fermi level at which the first of these native defects costs nothing, and says nothing of whether a dopant dissolves or is shallow.", "Aligned by the mean electrostatic potential, HSE06's valence-band top lies 0.74 eV below r²SCAN's, and its conduction-band bottom 0.27 eV above r²SCAN's, whose gap is 3.81 eV with the supercell's settings. HSE06 can make a gap this wide too narrow, and both limits too hopeful. In our tests the limits were up to 0.7 eV too hopeful in main-group oxides and nitrides, and the gaps fell shortest in salts, while those of titanates and a tantalate were about right. The chemical potentials are bounded by the crystal's competing phases, calculated in our DFT code with r²SCAN at 0 K, and by O₂ at 1000 K and 1 bar, with free energies from CODATA and the NIST-JANAF tables. Any lower form of its own formula is ignored.", "The remaining notes are on the crystal's structure and ground state.", "In a wide-gap oxide of Ti, V, Nb, Ta, Mo or W, the gap in r²SCAN is typically 0 to 15% below the measured edge of absorption, by our tests."], "structure": {"cell": {"a": 7.579, "b": 3.996, "c": 9.766}, "sites": [["Cs", "2a", 0, 0.0305, 0], ["Nb", "2a", 0, 0.3859, 0.3897], ["B", "4b", 0.1632, 0.5111, 0.678], ["O", "2a", 0, 0.5346, 0.7439], ["O", "2a", 0, 0.937, 0.3889], ["O", "4b", 0.1765, 0.4408, 0.5429], ["O", "4b", 0.191, 0.4346, 0.2551]], "relaxed_in": "r²SCAN", "starting_structure": "a measured one from the Crystallography Open Database"}, "values": {"host_band_gap_eV": 4.82, "p_type_limit_above_valence_band_eV": 1.75, "n_type_limit_below_conduction_band_eV": null, "growth_for_these_limits": "the best for each doping"}, "ground_state": {"method": "r²SCAN", "program": "our DFT code", "energy_above_hull_meV_per_atom": 0, "magnetic_order": "none"}, "notes_on_the_results": {"notes": ["p-type limit: 1.75 eV, counted from the valence-band top into the gap. With the Fermi level there, the O vacancy (2+) costs nothing. This is in the growth that favours p-type doping most, with chemical potentials, counted from the elements at 0 K, of −3.33 eV for Cs, −7.55 eV for Nb, −4.83 eV for B and −1.10 eV for O, in equilibrium with O₂ gas at 1000 K and 1 bar, solid CsB₃O₅ from the Materials Project and solid NbBO₄ from the Materials Project.", "In that growth, with the Fermi level at the valence-band top, the formation energies, in the order in which the donors would pin it, are −3.51 eV for the O vacancy (2+), −3.91 eV for interstitial B (3+), −4.29 eV for the B₂O₅ vacancy (4+), −1.92 eV for Nb on B (2+), −1.64 eV for interstitial Nb (5+), −0.94 eV for Cs on O (3+), −0.99 eV for interstitial Nb (4+, spin 1/2), −0.96 eV for B on O (4+, spin 1/2), −0.42 eV for interstitial B (2+, spin 1/2), 0.00 eV for interstitial Cs (+), 0.06 eV for B on O (3+), 1.04 eV for Nb on O (6+, spin 1/2), 0.20 eV for the O vacancy (+, spin 1/2), 1.46 eV for Nb on O (7+), 1.33 eV for Nb on O (5+, spin 1), 2.30 eV for Nb on O (4+, spin 1/2), 2.81 eV for Cs on O (2+, spin 1/2), 4.52 eV for Nb on O (3+), 1.69 eV for Nb on B (+, spin 1/2), 3.39 eV for B on O (2+, spin 1/2), 7.06 eV for Nb on O (2+, spin 1/2), 4.04 eV for O on B (+), 4.38 eV for O on Cs (+), 4.90 eV for Cs on O (+), 6.51 eV for B on O (+), 7.98 eV for O on Nb (+, spin 1) and 10.50 eV for Nb on O (+). Where a defect costs more at a greater charge, by these energies it never takes that charge with the Fermi level in the gap. For a lower form of interstitial Nb (5+), O on Nb (3+), a lower form of Cs on O (3+), a lower form of Nb on O (7+), Nb on Cs (4+) and B on O (5+) there is only a rough estimate from PBEsol, by which each would pin the Fermi level later. Around the O vacancy (2+), its nearest Nb (at first 1.79 Å away) moves about 0.6 Å outwards.", "n-type limit: not settled, since the whole cell rearranged around the Nb vacancy (5−), O on Cs (3−) and one form of B on Nb (2−), which might pin first. The structures that did settle put it at −0.56 eV or more, counted from the conduction-band bottom into the gap. Only with the Fermi level at that value would interstitial O (2−) cost nothing. This is with chemical potentials, counted from the elements at 0 K, of −1.15 eV for Cs, −0.81 eV for Nb, −0.89 eV for B and −3.90 eV for O, in equilibrium with solid CsB₃O₅ from the Materials Project, solid NbB from the Materials Project, solid Cs₂B₄O₇ (structure by analogy) and solid CsNbO₃ from the Materials Project. The limit depends on how stable solid Cs₂B₄O₇ really is, for which only a predicted structure was used.", "In that growth, with the Fermi level at the conduction-band bottom, the formation energies, in the order in which the acceptors would pin it, are 1.12 eV for interstitial O (2−), 0.71 eV for the Cs vacancy (−), 2.20 eV for the B vacancy (3−), 2.15 eV for B on Nb (2−), 4.20 eV for B on O (3−), 4.03 eV for the B vacancy (2−, spin 1/2), 10.51 eV for O on Nb (5−), 4.29 eV for B on O (2−, spin 1/2), 12.04 eV for O on Nb (4−, spin 1/2), 3.08 eV for interstitial O (−, spin 1/2), 3.78 eV for B on O (−), 4.65 eV for Nb on O (−), 4.67 eV for B on Nb (−, spin 1/2), 6.17 eV for O on Cs (−) and 9.62 eV for O on B (−). Where a defect costs more at a greater charge, by these energies it never takes that charge with the Fermi level in the gap. For O on Nb (−), O on Nb (3−), a lower form of O on Nb (5−), O on B (3−) and Cs on O (−) there is only a rough estimate from PBEsol, by which each would pin the Fermi level later. Interstitial O (2−) has 2 B at 1.49 Å, and one O atom has moved 1.0 Å away from it.", "O on Cs (3+), O on Cs (2+), O on B (3+) and O on B (2+) are left out, since each doesn't hold that charge here, and takes electrons from the valence band or from distant atoms. The B₂O₅ vacancy (3+), O on Nb (7−), O on Nb (6−), O on B (5−), O on B (4−), Cs on O (3−), Cs on O (2−), Nb on O (3−) and Nb on O (2−) are left out, since each doesn't hold that charge here, and gives electrons to the conduction band or to distant atoms. Whether a defect holds a charge was tested only in PBEsol or r²SCAN, so a state that is left out might be held with the Fermi level between r²SCAN's band edge and HSE06's. One of the runs for each of O on Cs (+), O on Nb (+, spin 1), B on O (5+), O on Cs (3−), O on Nb (−) and O on Nb (7−) gave no usable energy, so a cheaper form may have been missed."]}, "run_times": {"this_property": ["Our DFT code, r²SCAN single point (20 atoms, 36 k-points): 16 s on 4 vCPUs (Intel Xeon).", "Our DFT code, HSE06 single point with band energies (20 atoms, 20 k-points, bands at 4 k-points): 45 s on 16 vCPUs (AMD EPYC).", "Our DFT code, r²SCAN single point with band energies (20 atoms, 72 k-points, bands at 4 k-points): 23 s on 4 vCPUs (AMD EPYC).", "Our DFT code, r²SCAN DFPT Γ-point phonons, permittivity and Born charges with their ground state (20 atoms, 36 k-points, further k-points of its own for the field's response): 57 s on 16 vCPUs (AMD EPYC).", "pydefect, finite-size charge corrections, 177 runs: 2 to 3 s each on 4 vCPUs, summing to 7.2 min.", "Its runs, timed or not, include those on the perfect crystal, and any on an element, but not those behind its hull of competing phases."]}}